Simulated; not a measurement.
{"formula": "NiIn2TiO6", "space_group": "R3", "property": "orbital make-up of the electronic states", "method": {"name": "r²SCAN+U (U = 2.4 eV on Ni and 1.4 eV on Ti), with Löwdin's projections of the states", "program": "our DFT code", "known_error": "In our tests on eleven compounds of Cr to Ni, VASP's U, which acts on other orbitals than our DFT code's, gave the d states 1 to 9 points more of the valence edge, in one made the lowest empty state another band's, and moved the d states' centre up by up to 0.4 eV and the anion's p down by up to 0.6 in the five where those were compared, while another choice of orbitals often changes a share by 10 to 60% of itself."}, "notes": ["Our DFT code projects the states on free atoms' orbitals, made orthogonal by Löwdin's method, and our own script averages over energy, so counts and shares are approximate.", "A shell's centre is the mean energy of the middle 80% of its filled states, over all its element's atoms, and its marks are the means around their 10% and 90% points. Its count includes its share of the bonds, so a formally empty shell has one too.", "What a shell has below the lowest energy that is counted, as in the 2s bands of N, O and F, is left out, so its count can be short.", "Energies are from the valence-band top, and states are counted down to −12 eV, or −17 for In 5s. A shell may have gaps between its marks, so its centre is a mean and needn't be a level. Weight in a distant band can pull a mark far out, and the centre too.", "The U lowers the filled states of the shell that it acts on and raises the empty ones, so these figures depend on its size.", "The shares of the highest filled and the lowest empty state are means over any states that are degenerate with them. Those within 0.3 eV can differ, since a flatter band nearby can outweigh that state.", "The rest of the states lies in shells that aren't named, such as most elements' outer s, or in no orbital, as between the atoms. At the lowest empty state it is so large that the named shells are a poor description. Most metals' empty p shells aren't projected on, so their neighbours' counts and shares take in part of that weight.", "These states are calculated without spin–orbit coupling, which would split In 5p.", "The remaining notes are on the crystal's structure and ground state.", "In our tests on oxides of divalent Mn or Ni, the gap in r²SCAN with a U was mostly too narrow, by up to 1.8 eV.", "r²SCAN+U can choose the wrong magnetic order, or give one to a crystal that really has none."], "structure": {"cell": {"a": 5.286, "c": 14.035}, "sites": [["Ni", "3a", 0, 0, 0], ["In", "3a", 0, 0, 0.2158], ["In", "3a", 0, 0, 0.7115], ["Ti", "3a", 0, 0, 0.4989], ["O", "9b", 0.0052, 0.3776, 0.7682], ["O", "9b", 0.0259, 0.722, 0.5975]], "relaxed_in": "r²SCAN+U (U = 2.4 eV on Ni and 1.4 eV on Ti)", "starting_structure": "a calculated one from the Alexandria database"}, "values": {"filled_shells": {"Ni 3d": {"electrons_per_atom": 8.2, "centre_eV": -2.36, "lower_mark_eV": -4.9, "upper_mark_eV": -0.5}, "In 5s": {"electrons_per_atom": 0.5, "centre_eV": -5.05, "lower_mark_eV": -6.0, "upper_mark_eV": -2.3}, "In 5p": {"electrons_per_atom": 0.7, "centre_eV": -3.51, "lower_mark_eV": -5.0, "upper_mark_eV": -1.5}, "Ti 3d": {"electrons_per_atom": 1.9, "centre_eV": -3.29, "lower_mark_eV": -5.2, "upper_mark_eV": -1.2}, "O 2p": {"electrons_per_atom": 5.0, "centre_eV": -2.46, "lower_mark_eV": -4.9, "upper_mark_eV": -0.6}}, "shares_within_0.3_eV_of_the_valence_band_top_percent": {"O 2p": 74, "Ni 3d": 20, "Ti 3d": 2, "In 5p": 1, "the rest": 3}, "shares_within_0.3_eV_of_the_conduction_band_bottom_percent": {"In 5s": 30, "Ti 3d": 22, "O 2p": 13, "In 5p": 3, "Ni 3d": 2, "the rest": 31}, "shares_of_the_highest_filled_state_percent": {"O 2p": 79, "Ni 3d": 17, "Ti 3d": 2, "the rest": 2}, "shares_of_the_lowest_empty_state_percent": {"In 5s": 37, "O 2p": 13, "Ti 3d": 7, "In 5p": 1, "the rest": 42}}, "ground_state": {"method": "r²SCAN+U", "program": "our DFT code", "energy_above_hull_meV_per_atom": 48, "magnetic_order": "antiferromagnetic"}, "run_times": {"this_property": ["Our DFT code, r²SCAN+U single point with density of states (20 atoms, 6×6×6 k-mesh, 12×12×12 k-mesh for the density of states, spin-polarised): 1.9 min on 16 vCPUs (AMD EPYC)."]}}